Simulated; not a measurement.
{"formula": "FeInTeO6", "space_group": "P4_2nm", "property": "electric field gradients and quadrupole couplings", "method": {"name": "r²SCAN+U (U = 2.5 eV on Fe)", "program": "dft", "known_error": "In our tests on 74 crystals, none a known magnet or with a U, 83 quadrupole couplings lay typically 10% from the measured ones, but small ones can be far off, and in four salts with nearly degenerate d orbitals Fe's Mössbauer splittings were mostly 1.6 to 3 times too large."}, "notes": ["The gradients are for atoms at rest. Vzz is the tensor's principal value of largest size. A coupling is the size of eQVzz/h, for the isotope's tabulated quadrupole moment Q (Stone, IAEA, INDC(NDS)-0833, 2021). A site's number counts its element's sites in the structure's order.", "Spin–orbit coupling is left out, which can move the gradients at and beside In and Te. In our tests it moved some heavy elements' by next to nothing, and Bi's in Bi₂Se₃ by over half.", "The gradients are those of the magnetic state, whose order, uneven filling of the orbitals or slight distortion can give a site a gradient or an asymmetry that the structure's symmetry forbids. Where it makes a site's atoms differ, the largest is given. An NQR line leaves out the hyperfine field of that order, which would split it.", "The remaining notes are on the crystal's structure and ground state.", "In our tests on oxides, the gap in r²SCAN with a U missed measured ones by 0.5 eV on average, and was about as often too wide as too narrow.", "r²SCAN+U can choose the wrong magnetic order, or give one to a crystal that really has none."], "caution": "Some of these results are doubtful; see the notes after them.", "values": {"sites": {"Fe": {"Vzz_1e21_V_per_m2": 1.69, "asymmetry": 0.25}, "In": {"Vzz_1e21_V_per_m2": 5.55, "asymmetry": 0.01, "Vzz_axis": "at right angles to c", "isotope": "115In", "quadrupole_coupling_size_MHz": 104, "highest_NQR_line_MHz": 17.3}, "Te": {"Vzz_1e21_V_per_m2": -2.53, "asymmetry": 0.49}, "O1": {"Vzz_1e21_V_per_m2": 10.8, "asymmetry": 0.83, "isotope": "17O", "quadrupole_coupling_size_MHz": 6.67, "highest_NQR_line_MHz": 1.81}, "O2": {"Vzz_1e21_V_per_m2": 11.6, "asymmetry": 0.95, "isotope": "17O", "quadrupole_coupling_size_MHz": 7.18, "highest_NQR_line_MHz": 1.92}, "O3": {"Vzz_1e21_V_per_m2": 12.1, "asymmetry": 0.79, "isotope": "17O", "quadrupole_coupling_size_MHz": 7.52, "highest_NQR_line_MHz": 2.06}}}, "structure": {"cell": {"a": 4.716, "c": 9.378}, "sites": [["Fe", "2a", 0, 0, 0], ["In", "2a", 0, 0, 0.3302], ["Te", "2a", 0, 0, 0.6645], ["O", "4c", 0.182, 0.182, 0.8249], ["O", "4c", 0.1966, 0.1966, 0.5135], ["O", "4c", 0.2101, 0.2101, 0.1571]], "relaxed_in": "r²SCAN+U (U = 2.5 eV on Fe)", "starting_structure": "a calculated one from the Alexandria database"}, "ground_state": {"method": "r²SCAN+U", "program": "dft", "energy_above_hull_meV_per_atom": 25, "magnetic_order": "antiferromagnetic"}, "notes_on_the_results": {"notes": ["Among the atoms of In, Vzz lies along 2 different directions.", "By Löwdin's projections, In's p orbital along the axis of Vzz holds 0.38 electrons, and the two across it 0.41 each on average. These counts move charge from anions to cations, so they compare only between sites with like neighbours, and to about 0.03 electron. In our tests an imbalance of under 0.2 electron followed the gradient poorly.", "Where the asymmetry is near 1, Vzz's sign and axis say little."]}, "run_times": {"this_property": ["r²SCAN+U single point with electric field gradients (36 atoms, 96 k-points, spin-polarised): 67 s on 16 vCPUs (AMD EPYC).", "r²SCAN+U single point (36 atoms, 96 k-points, spin-polarised): 76 s on 16 vCPUs (AMD EPYC).", "Together these used 38 vCPU-minutes."]}}